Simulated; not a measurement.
{"formula": "RbCdPuSe3", "space_group": "Cmcm", "property": "relaxed structure and formation energy", "method": {"name": "r²SCAN+rVV10", "program": "dft", "known_error": "On compounds of Pa to Cm in our tests, with or without rVV10, it missed over 50 measured formation enthalpies by 0.07 to 0.08 eV per atom and 147 volumes by 2.2% on average."}, "notes": ["A learned potential took the relaxation's first steps, and DFT finished it. No distortion of lower symmetry was looked for, except any that an order of spins or orbitals brings, so the crystal may be unstable against one.", "The values with spin–orbit coupling rest on a further run, with no atom moved and the spins started along c. All the others leave it out. With Pa to Cm we haven't tested the coupling's effect on the formation energy against measurement, and it can differ much between functionals and between programs.", "The hull is built from a list of measured and predicted phases of these elements, in the same method. Most of those were relaxed by a learned potential and then loosely by DFT, which in a few left the potential's cell as it was.", "In our tests the cohesive energies of Th to Cm missed by up to 1 eV per atom.", "The density takes Pu's mass number as 244.", "A label such as Se1 counts that element's sites, in the structure's order.", "The formation energy is relative to bcc Rb, hcp Cd, distorted δ-Pu (not its usual form, antiferromagnetic in r²SCAN+rVV10, unlike the real metal) and trigonal Se.", "Our list of phases has no other structure of this formula, so none was compared.", "A partly filled 5f shell has several states in r²SCAN, and a calculation can end in one that is up to 0.1 eV per atom above the lowest, with another gap and another ranking of the magnetic orders.", "The moments on plutonium are the spins alone, without the orbital moment, which opposes the spin and is usually as large or larger. The real moments on plutonium, and their order, may be quite different, or they may vanish. With five 5f electrons plutonium's real moment is about 1 μB at most, and with six it is zero, so a larger spin here doesn't mean a larger real moment.", "Plutonium has no stable isotope, so this crystal is radioactive.", "r²SCAN+rVV10 can choose the wrong magnetic order, or give one to a crystal that really has none."], "caution": "Some of these results are doubtful; see the notes after them.", "structure": {"cell": {"a": 4.323, "b": 14.984, "c": 11.256}, "sites": [["Rb", "4c", 0, 0.2546, 0.25], ["Cd", "4c", 0, 0.5393, 0.25], ["Pu", "4a", 0, 0, 0], ["Se", "4c", 0, 0.9324, 0.25], ["Se", "8f", 0, 0.3721, 0.5516]], "relaxed_in": "r²SCAN+rVV10", "before_relaxation": {"source": "a calculated one from the Alexandria database", "space_group": "Cmcm", "cell": {"a": 4.359, "b": 15.555, "c": 11.259}, "sites": [["Rb", "4c", 0, 0.2539, 0.25], ["Cd", "4c", 0, 0.5365, 0.25], ["Pu", "4a", 0, 0, 0], ["Se", "4c", 0, 0.933, 0.25], ["Se", "8f", 0, 0.3776, 0.5493]]}}, "values": {"formation_energy_eV_per_atom": -1.453, "energy_above_hull_meV_per_atom": 3, "cohesive_energy_eV_per_atom": 3.78, "band_gap_eV": 0.6, "gap_is_direct": false, "least_direct_gap_eV": 0.71, "density_g_per_cm3": 6.18, "volume_Å3_per_atom": 30.38, "magnetic_order": "antiferromagnetic", "kind_of_order_is_decided_in_this_method": true, "net_moment_μB_per_formula_unit": 0.0, "formation_energy_with_spin_orbit_eV_per_atom": -1.435, "band_gap_with_spin_orbit_eV": 0.56, "dimensions_of_bonding": 3, "is_polar": false, "nearest_neighbours_Å": {"Cd–Se": 2.6, "Pu–Se": 2.95, "Rb–Se": 3.43}, "neighbours": {"Rb": "8 Se (2 at 3.43, 4 at 3.64 and 2 at 3.82 Å)", "Cd": "4 Se (2 at 2.60 and 2 at 2.69 Å) [CdSe₄ tetrahedron, angles 107 to 119°]", "Pu": "6 Se (4 at 2.95 and 2 at 2.99 Å) [PuSe₆ octahedron, angles 86 to 94°]", "Se1": "2 Cd at 2.69 Å (107° apart), 2 Pu at 2.99 Å and 2 Rb at 3.43 Å", "Se2": "1 Cd at 2.60 Å, 2 Pu at 2.95 Å and 3 Rb (2 at 3.64 and 1 at 3.82 Å)"}, "shortest_distances_of_other_pairs_Å": {"Cd–Pu": 3.6, "Rb–Cd": 3.88}, "lowest_mixture_of_other_formulas": [{"formula": "RbPuSe2", "space_group": "R-3m", "share_of_atoms": 0.667, "formation_energy_eV_per_atom": -1.82, "structure_is_by_analogy": true}, {"formula": "CdSe", "space_group": "P6_3mc", "share_of_atoms": 0.333, "formation_energy_eV_per_atom": -0.726, "structure_is_from": "the Materials Project"}], "energy_above_that_mixture_meV_per_atom": 3}, "notes_on_the_results": {"notes": ["Through its 4 Se, Cd shares edges with 4 Pu, and corners with 2 Cd (Cd–Se–Cd 107°). Through its 6 Se, Pu shares edges with 4 Cd and 2 Pu, and corners with 2 Pu (Pu–Se–Pu 140°). That count leaves out Rb.", "Its gap is called direct or indirect in the zone of the magnetic cell, which is twice as large as the crystal's primitive cell and folds its bands. r²SCAN puts the filled 5f levels of plutonium too high and the empty ones too low, so the real gap may be much wider than r²SCAN's.", "Spin–orbit coupling changes the gap by at most a third, and on average narrows the direct gaps by under a third of the least one, so the bands are taken not to be inverted by it. Its band edges weren't searched for again with spin–orbit coupling, so its gap with that may be too wide."]}, "run_times": {"relaxation_and_ground_state": ["The learned potential PET-OMat, first guess at the structure, which DFT may not use (12 atoms): 7 s on 4 vCPUs (AMD EPYC).", "r²SCAN+rVV10 single point (12 atoms, 24 k-points, spin-polarised): 2.6 min on 4 vCPUs (Intel Xeon).", "r²SCAN+rVV10 single point, 15 runs (spin-polarised): from 33 s (12 atoms, 80 k-points, light settings) to 18 min (24 atoms, 60 k-points) on 16 vCPUs (Intel Xeon), summing to 40 min.", "r²SCAN+rVV10 relaxation, 4 runs (spin-polarised): from 3.3 min (12 atoms, 81 k-points, 7 steps) to 35 min (24 atoms, 32 k-points, 5 steps) on 16 vCPUs (Intel Xeon), summing to 58 min.", "r²SCAN+rVV10 single point with band energies, 4 runs (24 atoms, spin-polarised): from 2.4 min (60 k-points, bands at 11 k-points) to 5.9 min (60 k-points, bands at 65 k-points) on 16 vCPUs, summing to 16 min.", "r²SCAN+rVV10+SOC single point with band energies (24 atoms, 20 k-points, bands at 14 k-points): 20 min on 16 vCPUs (Intel Xeon).", "Together these used 36 vCPU-hours."]}}